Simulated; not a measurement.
{"formula": "Ba4SrAu3", "space_group": "Cc", "property": "surface energy and work function", "of": {"face": "(1 3 2)", "terminations": ["Ba4SrAu3, with Ba4SrAu3 at 2.35 Å beneath it as cut", "Ba4SrAu3, with Ba4SrAu3 at 2.35 Å beneath it as cut"]}, "method": {"name": "r²SCAN on a slab", "program": "dft", "known_error": "In our r²SCAN tests, work functions were 0.2 eV too low on average and up to 0.7 (37 faces of 16 crystals), and five elements' mean surface energies within 21% of measurement; compounds' are untested."}, "notes": ["The surface stress is rough: in our test on one face of a metal, it went from 0.8 to 1.9 N/m with the mesh and the thickness.", "The cut breaks 6.6 Ba–Au (3.24 to 3.36 Å) and 1.3 Sr–Au (3.16 to 3.17 Å) bonds per nm², for the two new faces together.", "The slab's two sides end in the same planes, but their atoms may lie differently, so its energy and stress are their means, and any pair of numbers has one for each.", "The slab is bare and stoichiometric. A learned potential (PET-OMat) chose its cut and starting positions, from which r²SCAN relaxed it, with its middle held. A reconstruction may have been missed, and no other thickness was tried.", "The values leave out spin–orbit coupling."], "values": {"mean_surface_energy_J_per_m2": 0.48, "work_function_eV": [2.5, 2.5], "mean_tensile_surface_stress_averaged_over_directions_N_per_m": 0.2, "outer_atoms_move_out_from_slab_middle_A": [{"Au": {"least": -0.21, "greatest": -0.06}, "Ba": {"least": -0.21, "greatest": 0.04}, "Sr": -0.22}, {"Au": {"least": -0.23, "greatest": -0.09}, "Ba": {"least": -0.15, "greatest": -0.01}, "Sr": -0.23}]}, "structure": {"cell": {"a": 15.801, "b": 8.164, "c": 12.015, "beta": 112.52}, "sites": [["Ba", "4a", 0, 0.1612, 0], ["Ba", "4a", 0.0933, 0.3248, 0.7013], ["Ba", "4a", 0.1884, 0.164, 0.4066], ["Ba", "4a", 0.2905, 0.3322, 0.102], ["Sr", "4a", 0.3987, 0.1687, 0.8016], ["Au", "4a", 0.0896, 0.4994, 0.449], ["Au", "4a", 0.2057, 0.002, 0.6642], ["Au", "4a", 0.486, 0.4916, 0.7462]], "relaxed_in": "r²SCAN", "starting_structure": "a calculated one from the Alexandria database", "slab": {"atoms": 80, "thickness_A": 11.7, "surface_cell": {"a": 17.21, "b": 17.75, "gamma": 93.1}}}, "ground_state": {"method": "r²SCAN", "program": "dft", "energy_above_hull_meV_per_atom": 16, "magnetic_order": "none"}, "notes_on_the_results": {"notes": ["Relaxing forms new Au–Au bonds of 3.01 Å.", "Another cut of this face gives 0.5 J/m², as the mean of its two sides."]}, "run_times": {"this_property": ["The learned potential PET-OMat, first guess at the structure, which DFT may not use (16 atoms): 8 s on 4 vCPUs (AMD EPYC).", "The learned potential PET-OMat, screening and relaxations of candidate slabs, 3 runs (at most 112 atoms): from 42 s (1 face) to 6.2 min (18 faces) on 16 vCPUs (AMD EPYC), summing to 7.8 min.", "r²SCAN relaxation in a fixed cell, 5 runs (cell with vacuum): from 1.8 min (32 atoms, 15 k-points, 5 steps) to 16 min (80 atoms, 9 k-points, 7 steps) on 16 vCPUs, summing to 33 min.", "r²SCAN relaxation in a fixed cell (80 atoms, 9 k-points, cell with vacuum, 8 steps): 12 min on 32 vCPUs (Intel Xeon).", "r²SCAN single point, 9 runs: from 67 s (16 atoms, 315 k-points) to 12 min (80 atoms, 16 k-points, cell with vacuum) on 16 vCPUs, summing to 49 min.", "Together these used 30 vCPU-hours.", "These runs were for 6 cuts of its faces together."]}}